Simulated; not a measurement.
{"formula": "SrCaMg6", "space_group": "Amm2", "property": "optical response and colour of a metal", "method": {"name": "r²SCAN", "program": "dft", "known_error": "In our tests on 21 metals, its reflectance near 633 nm missed the measured one by 4 percentage points in the median, but by 19 to 28 in copper, TiN and AuAl₂, and in an earlier test by 38 in VN."}, "notes": ["The spectrum is that of independent particles, without local fields or spin–orbit coupling. The free electrons' damping isn't calculated, but taken as 0.1 eV. The transitions between bands are smeared by 0.1 eV, and their lifetimes, which would smooth peaks and dips, are left out.", "A reflectance is a flat surface's at normal incidence, and the colour is that of its mirror reflection in daylight. They and ε are means over polarisations. The film is free-standing and has that mean ε, and the sunlight is AM1.5G. The sphere is far smaller than the wavelength, and a value for a range is a mean over photon energy.", "The lowest plasmon is taken as the first energy at which ε₁ rises through zero with an ε₂ under 2, or under 5 if that zero is sharp. The strongest peak of energy loss can lie far higher. Over 8 eV ε₁ often grazes zero, so the plasmon can be many eV wide, and another zero could have counted. Its energy hasn't been tested against measurement."], "caution": "The crystal's structure or ground state is in some doubt; see the notes after the results.", "values": {"unscreened_plasma_energy_of_free_electrons_eV": 4.53, "least_unscreened_plasma_energy_over_polarisations_eV": 4.3, "polarisation_of_plasmon_and_onset": "none, as they are those of the mean ε", "lowest_plasmon_eV": 9.9, "interband_onset_eV": null, "reflectance_percent": {"450 nm": 73, "550 nm": 80, "633 nm": 82, "650 nm": 82}, "permittivity_at_633_nm": {"ε1": -16, "ε2": 7.7}, "interband_ε2": {"0.5 eV": 124, "0.75 eV": 56, "1 eV": 30, "1.25 eV": 23, "1.5 eV": 15, "2 eV": 7.2, "3 eV": 3.6, "5 eV": 2.0}, "plasmonic_quality_−ε1/ε2_at_633_nm": 2.1, "colour_CIELAB": {"L*": 91, "a*": 0, "b*": 4, "C*": 4}, "sunlight_absorbed_by_an_opaque_piece_percent": 19, "daylight_through_a_10_nm_film_percent": 41, "width_of_hyperbolic_range_eV": 0.0, "absorption_of_a_small_sphere_in_water_um2_per_um3": {"400 to 700 nm": 25, "700 to 1350 nm": 2.6}, "mean_interband_ε2_from_800_to_2500_nm": 42}, "structure": {"cell": {"a": 5.291, "b": 7.324, "c": 11.763}, "sites": [["Sr", "2a", 0, 0, 0], ["Ca", "2b", 0.5, 0, 0.2972], ["Mg", "2a", 0, 0, 0.4842], ["Mg", "2b", 0.5, 0, 0.8071], ["Mg", "4d", 0, 0.2145, 0.7337], ["Mg", "4e", 0.5, 0.2123, 0.563]], "relaxed_in": "r²SCAN", "starting_structure": "a calculated one from the Materials Project"}, "ground_state": {"method": "r²SCAN", "program": "dft", "energy_above_hull_meV_per_atom": 84, "magnetic_order": "none"}, "notes_on_the_results": {"notes": ["The free electrons' plasma energy is 4.53 eV (4.3 along a, 4.7 along b and 4.5 along c). With the transitions between bands, the lowest plasmon lies at 9.90 eV, where the mean ε₁ rises through zero and ε₂, with the free electrons' part, is 0.15.", "The mean ε₂ of the transitions between bands is already over 1 at 0.3 eV, the lowest energy that is looked at, so no onset is given. A clear window, in which it stays under 1 just above the plasmon, is looked for only where the plasmon lies under 5 eV.", "At 633 nm, depending on the polarisation, it reflects 85% along a, 80% along b and 80% along c, a contrast of 6 points by the unrounded values.", "The absorption of a small sphere of it in water has no strong, clear peak between 0.5 and 5 eV, but rises to 220 μm² per μm³ by 5 eV. The sphere's plasmon needs ε₁ near −3.5 and a small ε₂.", "The remaining notes are on the crystal's structure and ground state.", "Learned potentials relaxed some other structures of this formula and put them higher, and DFT didn't calculate them, so one may still be lower."]}, "run_times": {"this_property": ["r²SCAN single point with independent-particle optics (8 atoms, 256 k-points, 64-point k-mesh for the optics, 117 bands, k·p interpolation between the k-points): 79 s on 4 vCPUs (AMD EPYC)."]}}